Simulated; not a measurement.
{"formula": "LiMnC", "space_group": "Fddd", "property": "magnetic ground state among collinear orders", "method": {"name": "r²SCAN", "program": "dft", "known_error": "On metals of V to Ni other than oxides and halides in our tests, it told rightly whether a magnet has a net moment or is an antiferromagnet in 82 of 96, made strong magnets' net moments 14% too large on average, and gave moments to 13 of 22 that have no magnetic order. Its competing phases and elements may have used any of our builds. Put on one zero, their energies agreed within 0.13 meV per atom in nine of ten, but about one magnetic run in fifty ended in another state."}, "notes": ["The moments are spins alone, and a site's is that within a sphere whose radius is about 0.4 of its atom's shortest bond.", "Plain r²SCAN's moments in the antiferromagnetic metals that we tested were about right where the measured ones are large, but 1 to 2 μB too high where those are about 2 μB or less. Plain r²SCAN also gives moments, small or large, to many metals that have no magnetic order."], "caution": "Some of these results are doubtful; see the notes after them.", "structure": {"origin_choice": 2, "cell": {"a": 6.136, "b": 8.216, "c": 9.584}, "sites": [["Li", "16c", 0, 0, 0], ["Mn", "16g", 0.125, 0.125, 0.4925], ["C", "16f", 0.125, 0.4392, 0.125]], "relaxed_in": "r²SCAN", "starting_structure": "a calculated one, made by putting other elements into a structure from the Materials Project or the Crystallography Open Database and relaxing it with the learned potential PET-OMat"}, "values": {"magnetic_order": "antiferromagnetic", "kind_of_order_is_decided_in_this_method": true, "net_moment_μB_per_formula_unit": 0.0, "site_moments_μB": {"Mn": [2.04, -2.04]}, "list_of_orders": [{"order": "the ground state's order (spins opposed in all of the Mn–Mn pairs at 2.54 Å and all at 2.57 Å)", "energy_meV_per_magnetic_atom": -104}, {"order": "spins opposed in none of the Mn–Mn pairs at 2.54 Å and half at 2.57 Å", "energy_meV_per_magnetic_atom": -29}, {"order": "spins opposed in none of the Mn–Mn pairs at 2.54 Å and all at 2.57 Å", "energy_meV_per_magnetic_atom": -1.6}, {"order": "parallel spins (1.4 μB on Mn)", "energy_meV_per_magnetic_atom": 0}]}, "ground_state": {"method": "r²SCAN", "program": "dft", "energy_above_hull_meV_per_atom": 68}, "notes_on_the_results": {"notes": ["By their coarse meshes of k-points, the list's energies can be several meV off.", "Another structure of this formula, one from Alexandria in space group Pbcm, lies 9 meV per atom below the crystal.", "Spins are opposed in all of the Mn–Mn pairs at 2.54 Å and in all at 2.57 Å. The spins form alternating (011) layers, 1.5 to 1.7 Å apart.", "This is the lowest state found from 23 collinear starts. The list's distances and energies, per Mn, are from rougher runs with fewer k-points, on one structure close to the final one. With the two compared states relaxed and with the full k-points, this state lies 56 meV per Mn below parallel spins. The list leaves out further states, from +18.1 up."]}}